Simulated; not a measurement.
{"formula": "HfTaMoIr", "space_group": "F-43m", "property": "Bader charges", "method": {"name": "r²SCAN, with Bader's analysis of the density", "program": "our DFT code", "known_error": "In our tests on over 100 crystals, our DFT code's and VASP's mean charges of an element differed by 0.01 e in the median, and by about 0.3 e at most, in perchlorates, where our DFT code's match a calculation with all the electrons."}, "notes": ["A Bader charge is not an oxidation state: in a salt it's usually smaller, and in an alloy it also counts how the atoms share the space.", "Our own script averages the atoms' charges, and gives any maximum of the density on a bond between two like atoms of a non-metal or metalloid to those atoms.", "Electrons between the atoms, as in an electride, count as an atom's unless the density has a maximum there.", "The values leave out spin–orbit coupling."], "values": {"mean_charges_e": {"Hf": 1.55, "Ta": 1.08, "Mo": -0.53, "Ir": -2.11}, "mean_basin_volumes_Å3": {"Hf": 12.4, "Ta": 14.3, "Mo": 17.8, "Ir": 22.7}}, "structure": {"cell": {"a": 6.453}, "sites": [["Hf", "4a", 0, 0, 0], ["Ta", "4b", 0.5, 0.5, 0.5], ["Mo", "4c", 0.25, 0.25, 0.25], ["Ir", "4d", 0.75, 0.75, 0.75]], "relaxed_in": "r²SCAN", "starting_structure": "a calculated one from the Alexandria database"}, "ground_state": {"method": "r²SCAN", "program": "our DFT code", "energy_above_hull_meV_per_atom": 23, "magnetic_order": "none"}, "run_times": {"this_property": ["Our DFT code, r²SCAN single point with Bader charges (4 atoms, 15×15×15 k-mesh): 19 s on 4 vCPUs (AMD EPYC)."]}}